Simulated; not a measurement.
{"formula": "ZnIn2S4", "space_group": "Fd-3m", "property": "point defect", "of": {"defect": "Ni on Zn's site"}, "method": {"name": "r²SCAN supercell at one k-point, searched from several starting structures in PBEsol, corrected for its size, and set against HSE06's band edges", "program": "VASP 6.6.1, with our DFT code for the band edges and the permittivity, and pydefect 0.10.1 for the correction", "known_error": "Twenty-nine levels of Ti to Cu, nearly all in tetrahedral semiconductors, were 0.2 eV from measured ones on average, but both in gaps of over 3.5 eV were 0.8 too high; formation energies were 0.5 eV off for Schottky and Frenkel pairs, nearly all in halides, and a like calculation of neutral oxygen vacancies was 0.8 eV off."}, "notes": ["The remaining notes are on the crystal's structure and ground state.", "The gap in r²SCAN is typically 20 to 30% too narrow, by our tests."], "caution": "Some of these results are doubtful; see the notes after them.", "structure": {"origin_choice": 2, "cell": {"a": 10.641}, "sites": [["Zn", "8a", 0.125, 0.125, 0.125], ["In", "16d", 0.5, 0.5, 0.5], ["S", "32e", 0.254, 0.254, 0.254]], "relaxed_in": "r²SCAN", "starting_structure": "a calculated one from the Materials Project"}, "values": {"host_band_gap_eV": 2.36, "stable_charges": [3, 1, 0, -1], "transition_levels": [{"charges": "+3/+1", "above_valence_band_eV": 0.12, "below_conduction_band_eV": 2.24}, {"charges": "+1/0", "above_valence_band_eV": 0.55, "below_conduction_band_eV": 1.81}, {"charges": "0/-1", "above_valence_band_eV": 1.89, "below_conduction_band_eV": 0.47}], "formation_energy_with_fermi_level_at_valence_band_top_eV": {"+4": -0.33, "+3": -0.34, "+2": 0.14, "+1": -0.11, "0": 0.44, "-1": 2.33, "-2": 5.06}, "formation_energy_with_fermi_level_in_mid_gap_eV": 0.44, "growth_for_these_energies": {"favours_the_defect": "most", "chemical_potentials_from_elements_at_0_K_eV": {"Ni": -0.53, "Zn": -1.52}, "in_equilibrium_with": ["solid In₂S₃ from the Materials Project", "solid ZnS from the Materials Project", "solid NiIn₂S₄ from the Materials Project"]}, "unpaired_electrons": {"+3": 1, "+1": 3, "0": 2, "-1": 1}, "capture_of_a_carrier": {"charge_before": 1, "captures": "electron", "zero_phonon_line_eV": 1.81, "relaxation_energy_eV": 0.3, "mean_phonon_energy_meV": 34, "huang_rhys_factor": 9.1, "classical_barrier_to_nonradiative_capture_eV": 1.87, "emission_peak_if_radiative_eV": 1.51, "emission_width_at_300_K_eV": 0.32}}, "ground_state": {"method": "r²SCAN", "program": "our DFT code", "energy_above_hull_meV_per_atom": 0, "magnetic_order": "none"}, "notes_on_the_results": {"notes": ["Charges from +4 to −2 were calculated, in a supercell of 56 atoms whose images lie 10.6 Å apart. There, at one mean-value k-point, away from Γ, VASP relaxed 33 defect structures with PBEsol, and then, with r²SCAN, the best at each charge that the defect held. A relaxation stops, often at its first step in the second functional, once it is predicted to gain under 4 meV more in the first or 8 meV in the second, and that gain is counted. One that runs out of steps may have up to 50 meV left. The size correction (after Kumagai and Oba) uses a static permittivity of 13.0.", "Aligned by the mean electrostatic potential, HSE06's valence-band top lies 0.37 eV below r²SCAN's, and its conduction-band bottom 0.12 eV above r²SCAN's, whose gap is 1.87 eV with the supercell's settings. Unless it is said below, a deep level stays put while those edges move, so its depth changes by that edge's shift.", "The level (+3/+1) takes more than one electron at once (negative U), and there the charge +2 lies 0.37 eV higher.", "At a charge of 0, with two unpaired electrons and 81% of the atoms' spin on one Ni, it has 4 S at 2.33 Å, where Zn had 4 S at 2.38 Å. At a charge of −1, with one unpaired electron and 89% of the atoms' spin on one Ni, it has 4 S at 2.30 to 2.34 Å, where Zn had 4 S at 2.38 Å. At a charge of +1, with three unpaired electrons and 61% of the atoms' spin on one Ni, it has 4 S at 2.27 Å, where Zn had 4 S at 2.38 Å. At a charge of +3, with one unpaired electron and 65% of the atoms' spin on one Ni and one S, it has 3 S at 2.07 to 2.14 Å, where Zn had 4 S at 2.38 Å (of which 1 S is now 3.43 Å away), and lies 1.3 Å off the site, and one S atom has moved 2.0 Å towards the defect's site, and two S have formed a bond of 2.00 Å.", "At a charge of +1 the defect can capture an electron from the conduction-band bottom, which frees 1.81 eV. The atoms then move, by 1.7 amu^½ Å in mass-weighted distance, and give 0.30 eV to phonons, so the emission peaks at 1.51 eV. Of that relaxation, 0.10 eV is the correction for the cell's size, mostly for the ions' polarisation beyond it. The motion and its forces are only those within the cell. By the forces that set off that motion, the phonons' mean energy is 34 meV, and so the Huang–Rhys factor is 9.1. That makes the band 0.24 eV wide at half its height in the cold, and 0.32 eV at 300 K. The two states' parabolas cross 1.9 eV up, which is the classical barrier to capture without light. Any error in HSE06's gap passes into these energies. Stiff modes rule the phonons' mean energy, so the Huang–Rhys factor is a lower bound. This isn't the light of a transition within Ni's own d or f shells, which wasn't calculated. In our tests in GaN, this method's emission peaks were 0.15 to 0.9 eV too low.", "Where Ni has a partly filled d or f shell, its levels are less sure, since r²SCAN misplaces such a shell. That near the valence-band top, and at so high a charge, (+3/+1) may not lie in the gap at all, given the error of the correction for the cell's size.", "With the Fermi level less than 0.11 eV above the valence-band top, or less than 0.03 eV below the conduction-band bottom, its energy is below zero, so it would form until it had pushed the Fermi level back.", "At a charge of +4, where it isn't stable, the last carriers may be the band's own, which only so small a cell holds near the defect. The size correction reaches 1.7 eV, so the energy at a charge of +4 is less sure. The level (+3/+1) lies inside r²SCAN's own valence band, and would leave the gap if it moved with that edge to HSE06's. An electron that might trap itself beside it wasn't sought. Only the nearest neighbours are listed, so longer bonds may be left out."]}, "run_times": {"this_property": ["Our DFT code, r²SCAN single point (14 atoms, 3×3×3 k-mesh): 7 s on 4 vCPUs (Intel Xeon).", "Our DFT code, HSE06 single point with band energies (14 atoms, 3×3×3 k-mesh, bands at 1 k-point): 37 s on 16 vCPUs (Intel Xeon).", "Our DFT code, r²SCAN single point with band energies (14 atoms, 4×4×4 k-mesh, bands at 4 k-points): 8 s on 4 vCPUs (Intel Xeon).", "Our DFT code, r²SCAN DFPT Γ-point phonons, permittivity and Born charges with their ground state (14 atoms, 4×4×4 k-mesh, further k-points of its own for the field's response): 37 s on 16 vCPUs (AMD EPYC).", "pydefect, finite-size charge corrections, 35 runs: 2 to 3 s each on 4 vCPUs, summing to 91 s.", "Its runs, timed or not, include those on the perfect crystal, and any on an element, but not those behind its hull of competing phases."]}}